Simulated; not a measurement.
{"formula": "Hf7TiO16", "space_group": "P1", "property": "point defect", "of": {"defect": "Nb on Hf's site", "site": ["Hf", "1a", 0.4781, 0.4805, 0.4979]}, "method": {"name": "DD-RSH-CAM supercell at one k-point, with the atoms held where r²SCAN left them after a search in PBEsol, and corrected for its size", "program": "VASP 6.6.1, with our DFT code for the band gap and the permittivities, and pydefect 0.10.1 for the correction", "known_error": "Seventeen donors' levels were 0.19 eV from measured ones on average, but the six deeper than 0.1 eV were 0.4 off and the worst 1.7."}, "notes": ["Charges from +1 to −1 were calculated, in a supercell of 96 atoms whose images lie 10.1 Å apart. There, at one mean-value k-point, away from Γ, VASP relaxed eleven defect structures with PBEsol, and then, with r²SCAN, the best at each charge that the defect held. A relaxation stops, often at its first step in the second functional, once it is predicted to gain under 4 meV more in the first or 8 meV in the second, and that gain is counted. One that runs out of steps may have up to 50 meV left. The size correction (after Kumagai and Oba) uses a static permittivity of 22 to 30 by axis. Of three sites it is on the one that is lowest at a charge of +1, by 0.09 and 0.12 eV in PBEsol. Its other charges were started only there, and on another site its levels may differ. Of the seven sites that Hf has, only three were calculated.", "Only the nearest neighbours are listed, so longer bonds may be left out.", "The remaining notes are on the crystal's structure and ground state.", "In a wide-gap oxide of Ti, V, Nb, Ta, Mo or W, the gap in r²SCAN is typically 0 to 15% below the measured edge of absorption, by our tests."], "caution": "Some of these results are doubtful; see the notes after them.", "structure": {"cell": {"a": 7.06, "b": 7.124, "c": 7.235, "alpha": 118.87, "beta": 119.17, "gamma": 90.49}, "sites": [["Hf", "1a", 0, 0, 0], ["Hf", "1a", 0.0075, 0.5163, 0.0634], ["Hf", "1a", 0.0269, 0.5351, 0.5632], ["Hf", "1a", 0.4781, 0.4805, 0.4979], ["Hf", "1a", 0.4913, 0.5043, 0.9958], ["Hf", "1a", 0.5164, 0.0303, 0.5565], ["Hf", "1a", 0.9709, 0.9864, 0.4948], ["Ti", "1a", 0.5167, 0.0335, 0.071], ["O", "1a", 0.0901, 0.3517, 0.2545], ["O", "1a", 0.1578, 0.5201, 0.8902], ["O", "1a", 0.1704, 0.915, 0.8098], ["O", "1a", 0.2937, 0.1664, 0.6597], ["O", "1a", 0.3516, 0.706, 0.3921], ["O", "1a", 0.3646, 0.1249, 0.3001], ["O", "1a", 0.3793, 0.6273, 0.7487], ["O", "1a", 0.4819, 0.3355, 0.1593], ["O", "1a", 0.5891, 0.8594, 0.2433], ["O", "1a", 0.6491, 0.0246, 0.9026], ["O", "1a", 0.6568, 0.4096, 0.7998], ["O", "1a", 0.8001, 0.6686, 0.6678], ["O", "1a", 0.8363, 0.2129, 0.3938], ["O", "1a", 0.8638, 0.6293, 0.3029], ["O", "1a", 0.8755, 0.1294, 0.7555], ["O", "1a", 0.9851, 0.8443, 0.1669]], "relaxed_in": "r²SCAN", "starting_structure": "an ordered model of a disordered alloy, made by putting other elements into a structure from the Materials Project or the Crystallography Open Database and relaxing it with the learned potential PET-OMat"}, "values": {"host_band_gap_eV": 5.93, "stable_charges": [1, 0], "transition_levels": [{"charges": "+1/0", "above_valence_band_eV": 4.49, "below_conduction_band_eV": 1.44}]}, "ground_state": {"method": "r²SCAN", "program": "our DFT code", "energy_above_hull_meV_per_atom": 38, "magnetic_order": "none"}, "notes_on_the_results": {"notes": ["VASP then ran DD-RSH-CAM on two of the defect's structures and on the perfect cell, with the atoms held. Those are the states that were stable in r²SCAN or might become so, and the hybrid hasn't tested any other charge. The valence-band top is the perfect cell's highest level, moved by r²SCAN's step from its k-point to the true top, and the gap of 5.9 eV is DD-RSH-CAM's by our DFT code. These values leave out spin–orbit coupling, which hardly changes the ground state's gap. DD-RSH-CAM's share of exact exchange falls from 100% at short range to 20% at long range, which is the inverse of the crystal's electronic permittivity, and is half way between at 0.3 Å. Where a band edge is made of d levels whose shell isn't full, DD-RSH-CAM's gap can be far too wide: by 1 to 3 eV in the monoxides from MnO to NiO (Liu et al., 2020, J. Phys.: Condens. Matter 32, 015502). In our tests it is 0.7 eV too wide in TiO₂, whose shell is empty, and in LiCoO₂, whose cobalt has no moment, it is 6.5 eV where HSE06 gives 4.2.", "As the Fermi level rises through the gap, the defect's charge goes from +1 to 0. (+1/0) lies 4.49 eV above the valence-band top and 1.44 eV below the conduction-band bottom. No negative state was found to be stable in the gap.", "Counting from the valence-band top, the study from r²SCAN's energies, in HSE06's gap of 4.7 eV, has (+1/0) at 3.79 eV. That puts (+1/0) 0.96 eV below HSE06's conduction-band bottom.", "At a charge of +1, it has 7 O at 1.93 to 2.29 Å, where Hf had 7 O at 2.03 to 2.27 Å. At a charge of 0, with one unpaired electron and 84% of the atoms' spin on one Nb, it has 7 O at 2.00 to 2.29 Å, where Hf had 7 O at 2.03 to 2.27 Å.", "At a charge of 0, DD-RSH-CAM leaves a force of 1.0 eV/Å, net of any in the perfect cell, on an atom, so that state might gain up to some tenths of an eV by relaxing.", "Where Nb has a partly filled d or f shell, its levels are less sure, since its structures and spins are r²SCAN's, and a hybrid too can misplace such a shell. At a charge of −1 the extra electrons spread widely from each of the search's usual starting structures that settled in PBEsol, whose conduction band lies too low. A DX centre isn't ruled out."]}, "run_times": {"this_property": ["Our DFT code, r²SCAN DFPT permittivity and Born charges with their ground state (24 atoms, 48 k-points, further k-points of its own for the field's response): 34 s on 16 vCPUs (AMD EPYC).", "Our DFT code, RPA@r²SCAN dielectric matrix at one q-point with its ground state (24 atoms, 4 k-points, 1,100 empty bands, 150 eV screening cutoff): 74 s on 16 vCPUs (AMD EPYC).", "Our DFT code, DD-RSH-CAM single point (24 atoms, 3×3×3 k-mesh): 3.4 min on 16 vCPUs (AMD EPYC).", "Our DFT code, DD-RSH-CAM's screened stand-in single point with band energies (24 atoms, 3×3×3 k-mesh, bands at 2 k-points): 4.3 min on 16 vCPUs (AMD EPYC).", "Our DFT code, r²SCAN single point (24 atoms, 48 k-points): 14 s on 16 vCPUs (AMD EPYC).", "Our DFT code, HSE06 single point with band energies (24 atoms, 3×3×3 k-mesh, bands at 2 k-points): 3.2 min on 16 vCPUs (AMD EPYC).", "Our DFT code, r²SCAN single point with band energies (24 atoms, 4×4×4 k-mesh, bands at 4 k-points): 16 s on 16 vCPUs (AMD EPYC).", "Our DFT code, r²SCAN DFPT Γ-point phonons, permittivity and Born charges with their ground state (24 atoms, 48 k-points, further k-points of its own for the field's response): 3.3 min on 16 vCPUs (AMD EPYC).", "pydefect, finite-size charge corrections, 12 runs: 2 to 4 s each on 4 vCPUs, summing to 35 s.", "Its runs, timed or not, include those on the perfect crystal, and the semilocal search for the defect's structures."]}}